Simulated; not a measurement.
{"reaction": "[Cr(NH₃)₅(H₂O)]³⁺ + NH₃ ⇌ [Cr(NH₃)₆]³⁺ + H₂O", "what": "Binding of NH₃, to give Cr(III) with 6 × ammonia, at a net charge of +3", "ligand": {"name": "ammonia", "as_a_neutral_molecule": "NH₃", "SMILES_without_its_movable_protons,_and_with_its_donors_numbered": "[NH3:1]"}, "about": "An equilibrium in water at 25 °C and infinite dilution, of the sort that decides what wet etches, cleans and polishes dissolve and keep in solution. A complex here has one central atom, and is given in its lowest form found, with whatever number of bound waters that has. Ions and ligands are crossed to fill series, so many of these species would really precipitate, polymerise or react further, or form too slowly to be seen, and none of that is considered.", "series": ["Binding of NH₃, to give M(III) with 6 × ammonia, at a net charge of +3", "Binding of L, with a charge of 0, to give Cr(III) with 6 × L, at a net charge of +3", "Binding of NH₃, to give Cr(III) with n × ammonia, at a net charge of +3"], "method": {"solvent": "There are two models of the water, both inside a continuum. The fuller one gives each solute 12 explicit outer waters, beyond any that are bound to its centre. The other has no outer waters. The continuum has no hydrogen bonds, and hydrates small or highly charged ions too weakly, so without outer waters a reaction that neutralises charge is often too favourable by many powers of ten.", "structures": "The learned potential OrbMol-v2, with a cheap continuum and corrections from DFT, searched the number of bound waters, the donors, the protons' places, the shape and the conformation. The lowest forms were then relaxed in B3LYP-D4 by PySCF, in C-PCM water with SMD's radii, with def2-SVP on H to F, def2-TZVP on heavier atoms (less the main groups' f functions), and diffuse functions on N, chalcogens and halogens. They were ranked by their free energy in ωB97M-V, the main method, less 8 kJ/mol for each bound water, which is our estimate of its gain from outer waters. The lowest was given outer waters, as were any close second and any likely form with one or two more bound waters, which may last only among outer ones. The lowest of those was then taken, by that method and the potential's vibrations, or by DFT's own where those were in doubt. It's used in every method. The model with no outer waters uses the form from which that cluster was begun, which needn't be its own lowest. Except under its clusters, a species is described below as it is with no outer waters.", "outer_waters": "The learned potential searched about 250 arrangements of the outer waters on that form, and B3LYP-D4 relaxed the whole of the likeliest cluster in which the solute keeps its protons and ligands. Its vibrations are from one-sided differences of DFT's forces, less the potential's estimate of their anharmonic error. A solute X has the chemical potential of X(H₂O)₁₂, less that of (H₂O)₁₂ at a twelfth of the liquid's concentration. One minimum so stands for the liquid's many arrangements. Bound waters may come off as it relaxes, which leaves more than 12 outer ones, and those further ones are subtracted at water's own chemical potential. The solute's conformation isn't searched again among the waters, so it may keep an inner hydrogen bond that they would really open. A free ligand, or an ion with only water's ligands, usually has the mean of two or three independent searches. Any CCSD(T) value with outer waters is ωB97M-V's, plus what CCSD(T) changes in the reaction without them, in which each proton is for this counted as H₃O⁺ less H₂O. There is none if a species has another form among the waters.", "free_energies": "All methods share the terms for nuclear motion: a rigid rotor with B3LYP-D4's unscaled harmonic vibrations, from differences of its forces, with Grimme's free-rotor entropy for modes under about 100 cm⁻¹. Small imaginary wavenumbers, which waters' nearly free turns often give, count as real. The terms include the spin's multiplicity and the symmetry number, which for a complex and its clusters is that of its donors on the nearest ideal polyhedron, halved if it's chiral and its ligand isn't. A linear complex has the whole molecule's, if that is larger. Other forms, conformers and orbital degeneracy aren't counted. Solutes are at 1 mol/L, and water is the pure liquid.", "energies": "Final energies are single points by PySCF, in the def2-TZVPD basis with density fitting, in SMD's continuum of water at 25 °C, with SMD18's radii for Br and I and at least 2 Å for each metal. Elements past Kr have def2's scalar-relativistic core potentials, and there is no other relativity, no spin–orbit coupling and no counterpoise correction. The second continuum is C-PCM, with 1.2 times the van der Waals radii (1.32 Å for H, and at least 2.4 Å for metals) and no surface tensions. The values in a vacuum are on the same structures. There most ions with two or more negative charges don't bind their last electrons, which only the basis holds in. Open shells are unrestricted. Several fillings of the centre's open shell were tried where its levels lie close.", "water": "With outer waters, a water molecule's chemical potential is the step from (H₂O)₁₂ to (H₂O)₁₃, by the means of about 16 searches of each. Without them, it's that of one molecule in the continuum, at 55.34 mol/L.", "properties": "Charges, spins and Wiberg's bond orders are of ωB97M-V's orbitals in SMD, in intrinsic atomic orbitals that are built on the free atoms' Hartree–Fock orbitals. The frontier levels are that calculation's too, where the lowest empty one is often a diffuse state, and the dipole is about the centre of mass.", "tests": "Of 464 species that were searched again with twice the starts, 13 came out over 14 kJ/mol lower with outer waters, which is 2.5 powers of ten in a constant, and 13 as much higher. The largest fall was 25 kJ/mol. Of 925 searches of outer waters on ions that had several, 1 ended over 25 kJ/mol above their middle one, or the lower of two. Such a stray is left out, but wouldn't be noticed in a complex with a ligand, which nearly always has only one. In 189 reactions with no outer waters, ωB97M-V/def2-QZVPPD was 2.9 kJ/mol from the main method on average (4.2% of their free energies' mean size). In 189 reactions with no outer waters, ωB97M-V by Psi4 was 0.9 kJ/mol from the main method on average (1.3% of their free energies' mean size).", "runs": "The runs below include those on rival forms, whose warnings needn't apply to the forms that are used."}, "results": [{"model": "with 12 outer waters", "equation": "[Cr(NH₃)₅(H₂O)]³⁺ + NH₃ ⇌ [Cr(NH₃)₆]³⁺ + H₂O", "known_error": "Against 553 binding constants that were measured, or follow from measured constants, ωB97M-V's values with 12 outer waters were 2.5 powers of ten off on average (50% of their mean size), with a mean error of +1.8. The other methods' average misses were: PBE0-D3(BJ) 3.3, r²SCAN-D4 2.9, CCSD(T) 2.5 (on 131). Between like-charged cases that differ only in the ion or the ligand, the 2741 changes were off by 67% of their measured mean size, and 92% of the 1754 of a power of ten or more had the right sign. Within one oxidation state, the 2708 changes were off by 67% of their measured mean size, and 92% of the 1736 of a power of ten or more had the right sign. The check of ωB97M-V, whose marks were 2 powers of ten, 50% and 85%, was missed. For the 270 with a ligand that we class, like this one, as binding by one donor, the mean error was +0.3, with a standard deviation of 1.9. For the 16 with this ion, the mean error was +0.8, with a standard deviation of 3.0. For the 23 with this ligand, the mean error was +1.3, with a standard deviation of 1.1. Too few have this case's charges to give an error for those.", "scatter": "Independent searches of one solute's outer waters scatter by about 6 kJ/mol, which here is a standard deviation of about 1.5 in the value.", "log₁₀ K of binding": {"ωB97M-V": 3.1, "PBE0-D3(BJ)": 2.4, "r²SCAN-D4": 1.6}, "agreement": "The 3 methods agree in sign, and span 1.5, or 48% of ωB97M-V's value. They share the structures and the model of the water, whose errors aren't in that spread."}, {"model": "with no outer waters", "equation": "[Cr(NH₃)₅(H₂O)]³⁺ + NH₃ ⇌ [Cr(NH₃)₆]³⁺ + H₂O", "known_error": "Against 553 binding constants that were measured, or follow from measured constants, ωB97M-V's values with no outer waters were 9.3 powers of ten off on average (185% of their mean size), with a mean error of +9.3. The other methods' average misses were: PBE0-D3(BJ) 10.0, r²SCAN-D4 10.1, LC-ωPBE-D3(BJ) 10.4, CCSD(T) 9.1 (on 188). Between like-charged cases that differ only in the ion or the ligand, the 2741 changes were off by 121% of their measured mean size, and 93% of the 1754 of a power of ten or more had the right sign. Within one oxidation state, the 2708 changes were off by 120% of their measured mean size, and 93% of the 1736 of a power of ten or more had the right sign. The check of ωB97M-V, whose marks were 2 powers of ten, 50% and 85%, was missed. For the 270 with a ligand that we class, like this one, as binding by one donor, the mean error was +6.9, with a standard deviation of 5.1. For the 16 with this ion, the mean error was +14.1, with a standard deviation of 9.2. For the 23 with this ligand, the mean error was +3.0, with a standard deviation of 1.5. Too few have this case's charges to give an error for those.", "log₁₀ K of binding": {"ωB97M-V": 4.7, "PBE0-D3(BJ)": 5.5, "r²SCAN-D4": 4.9, "LC-ωPBE-D3(BJ)": 5.8}, "agreement": "The 4 methods agree in sign, and span 1.1, or 23% of ωB97M-V's value. They share the structures and the model of the water, whose errors aren't in that spread.", "in_another_continuum": {"ωB97M-V in C-PCM": 5.2}}], "free_energy's_parts_kJ_per_mol": {"ωB97M-V energy in a vacuum": -58.3, "ωB97M-V SMD solvation": 10.6, "B3LYP-D4 nuclear motion, with spin and symmetry": 20.9, "total with no outer waters": -26.8, "ωB97M-V change to the model with outer waters": 8.9, "total with 12 outer waters": -17.9}, "species": [{"species": "[Cr(NH₃)₅(H₂O)]³⁺", "spin": "quartet", "spins_tried": ["quartet"], "ωB97M-V_⟨S²⟩": 3.774, "coordination_number": 6, "shape": "octahedral", "opposite_each_other": ["H₂O and NH₃", "NH₃ and NH₃", "NH₃ and NH₃"], "bonds_to_the_centre": [{"donor": "NH₃", "B3LYP-D4_lengths_Å": [2.062, 2.085, 2.085, 2.086, 2.087], "ωB97M-V_bond_orders": [0.42, 0.38, 0.38, 0.38, 0.38]}, {"donor": "H₂O", "B3LYP-D4_lengths_Å": [2.053], "ωB97M-V_bond_orders": [0.3]}], "ωB97M-V_charges_e": {"Cr": 1.5, "NH₃, on average": 0.26, "H₂O": 0.19}, "ωB97M-V_spin_on_the_centre": 3.09, "most_positive_proton": {"on": "O", "ωB97M-V_charge_e": 0.449, "B3LYP-D4_bond_length_Å": 0.973}, "ωB97M-V_levels_eV": {"highest filled": -11.892, "lowest empty": 0.226}, "ωB97M-V_dipole_D": 1.52, "ωB97M-V_SMD_solvation_energy_kJ_per_mol": -1830.9, "B3LYP-D4_zero_point_energy_kJ_per_mol": 579.8, "symmetry_number": 4, "searched": {"relaxations by the learned potential": 440, "constitutions ranked by DFT": 6, "forms that DFT began to relax": 4}, "its_clusters_with_outer_waters": [{"hydrogen_bonds_given_to_the_outer_waters": 9, "hydrogen_bonds_taken_from_them": 0, "ωB97M-V_charge_on_them_e": 0.43, "B3LYP-D4_bonds_to_the_centre_Å": {"NH₃": [2.074, 2.076, 2.081, 2.086, 2.092], "H₂O": [2.02]}, "ωB97M-V_chemical_potential_less_that_with_no_outer_waters_kJ_per_mol": -18.2}]}, {"species": "NH₃", "spin": "singlet", "most_positive_proton": {"on": "N", "ωB97M-V_charge_e": 0.304, "B3LYP-D4_bond_length_Å": 1.023}, "ωB97M-V_most_negative_donor's_charge_e": -0.91, "ωB97M-V_levels_eV": {"highest filled": -10.225, "lowest empty": 1.528}, "ωB97M-V_dipole_D": 2.06, "ωB97M-V_SMD_solvation_energy_kJ_per_mol": -13.8, "B3LYP-D4_zero_point_energy_kJ_per_mol": 88.7, "symmetry_number": 3, "searched": {"relaxations by the learned potential": 88, "constitutions ranked by DFT": 1, "forms that DFT began to relax": 1}, "its_clusters_with_outer_waters": [{"hydrogen_bonds_given_to_the_outer_waters": 0, "hydrogen_bonds_taken_from_them": 1, "ωB97M-V_charge_on_them_e": -0.11, "ωB97M-V_chemical_potential_less_that_with_no_outer_waters_kJ_per_mol": 13.4}, {"hydrogen_bonds_given_to_the_outer_waters": 0, "hydrogen_bonds_taken_from_them": 1, "ωB97M-V_charge_on_them_e": -0.12, "ωB97M-V_chemical_potential_less_that_with_no_outer_waters_kJ_per_mol": 7.4}, {"hydrogen_bonds_given_to_the_outer_waters": 1, "hydrogen_bonds_taken_from_them": 1, "ωB97M-V_charge_on_them_e": -0.1, "ωB97M-V_chemical_potential_less_that_with_no_outer_waters_kJ_per_mol": 12.0}]}, {"species": "[Cr(NH₃)₆]³⁺", "spin": "quartet", "spins_tried": ["quartet"], "ωB97M-V_⟨S²⟩": 3.775, "coordination_number": 6, "shape": "octahedral", "bonds_to_the_centre": [{"donor": "NH₃", "B3LYP-D4_lengths_Å": [2.09, 2.091, 2.091, 2.092, 2.092, 2.092], "ωB97M-V_bond_orders": [0.37, 0.37, 0.37, 0.37, 0.37, 0.37]}], "ωB97M-V_charges_e": {"Cr": 1.48, "NH₃, on average": 0.25}, "ωB97M-V_spin_on_the_centre": 3.11, "most_positive_proton": {"on": "N", "ωB97M-V_charge_e": 0.349, "B3LYP-D4_bond_length_Å": 1.025}, "ωB97M-V_levels_eV": {"highest filled": -11.913, "lowest empty": 0.413}, "ωB97M-V_dipole_D": 0.02, "ωB97M-V_SMD_solvation_energy_kJ_per_mol": -1803.4, "B3LYP-D4_zero_point_energy_kJ_per_mol": 618.0, "B3LYP-D4_symmetric_stretch_of_the_bonds_to_the_centre_cm⁻¹": 445, "symmetry_number": 24, "searched": {"relaxations by the learned potential": 528, "constitutions ranked by DFT": 3, "forms that DFT began to relax": 4}, "B3LYP-D4_harmonic_wavenumbers_cm⁻¹": "40i 20 50 84 92 119 167 171 181 215 222 229 236 245 253 398 399 445 451 452 452 649 651 653 693 695 698 719 725 727 732 740 747 1294 1295 1301 1304 1312 1325 1578 1580 1580 1581 1585 1586 1588 1590 1593 1596 1601 1602 3434 3435 3436 3436 3437 3441 3535 3536 3536 3537 3537 3537 3540 3540 3541 3541 3542 3543", "B3LYP-D4_atoms_Å": "Cr 0.000 0.000 0.000; N -1.907 -0.821 -0.260; H -2.021 -1.281 -1.169; H -2.117 -1.533 0.447; H -2.659 -0.127 -0.196; N -0.268 0.038 2.074; H 0.438 -0.521 2.565; H -1.179 -0.323 2.375; H -0.196 0.986 2.458; N 1.906 0.826 0.252; H 2.048 1.238 1.180; H 2.659 0.142 0.125; H 2.088 1.577 -0.423; N 0.372 -0.001 -2.058; H -0.397 -0.389 -2.614; H 1.203 -0.552 -2.299; H 0.541 0.942 -2.424; N 0.724 -1.958 0.133; H 1.733 -2.010 0.306; H 0.277 -2.486 0.890; H 0.553 -2.494 -0.725; N -0.822 1.917 -0.141; H -1.538 2.085 0.574; H -0.130 2.666 -0.035; H -1.281 2.076 -1.045", "its_clusters_with_outer_waters": [{"hydrogen_bonds_given_to_the_outer_waters": 12, "hydrogen_bonds_taken_from_them": 0, "ωB97M-V_charge_on_them_e": 0.34, "B3LYP-D4_bonds_to_the_centre_Å": {"NH₃": [2.083, 2.086, 2.087, 2.087, 2.089, 2.091]}, "ωB97M-V_chemical_potential_less_that_with_no_outer_waters_kJ_per_mol": -7.4}], "the_first_cluster's_B3LYP-D4_atoms_Å": "Cr 0.000 0.000 0.000; N -1.719 -1.127 -0.372; H -1.504 -2.011 -0.840; H -2.217 -1.358 0.493; H -2.399 -0.646 -0.967; N -0.514 0.357 1.991; H 0.311 0.247 2.592; H -1.226 -0.286 2.340; H -0.877 1.300 2.151; N 1.777 1.025 0.407; H 2.166 0.711 1.304; H 2.505 0.876 -0.297; H 1.629 2.042 0.479; N 0.548 -0.248 -1.994; H -0.253 -0.075 -2.619; H 0.862 -1.209 -2.182; H 1.298 0.382 -2.289; N 0.902 -1.793 0.570; H 1.799 -1.671 1.046; H 0.291 -2.316 1.213; H 1.057 -2.401 -0.244; N -1.022 1.747 -0.510; H -1.935 1.763 -0.037; H -0.509 2.591 -0.221; H -1.209 1.833 -1.512; O -1.118 -3.099 2.362; H -1.950 -2.571 2.327; H -1.392 -4.028 2.405; O 0.105 -1.911 4.477; H 0.336 -2.538 5.179; H -0.280 -2.458 3.745; O -2.021 0.053 -3.503; H -2.764 0.333 -2.917; H -2.228 0.404 -4.382; O -5.660 -2.609 2.309; H -5.614 -3.486 1.895; H -6.339 -2.137 1.801; O 0.830 3.867 0.551; H 0.639 4.262 1.416; H 1.179 4.598 0.018; O 0.697 -3.252 -2.086; H 1.239 -3.770 -2.699; H -0.168 -3.120 -2.547; O -3.646 1.126 0.952; H -4.322 1.652 1.404; H -3.555 0.298 1.483; O 2.115 -0.428 3.263; H 2.581 0.097 3.930; H 1.501 -1.004 3.776; O -3.253 -1.279 2.334; H -4.115 -1.760 2.333; H -3.070 -1.033 3.275; O -4.045 0.662 -1.732; H -3.976 0.839 -0.762; H -4.810 0.075 -1.832; O -1.744 -2.693 -3.228; H -1.858 -1.726 -3.398; H -1.933 -3.126 -4.074; O -2.364 -0.635 4.855; H -2.230 0.319 4.964; H -1.457 -1.018 4.811"}], "run_times": ["a search by a learned potential (OrbMol-v2, with a cheap continuum), with single points by B3LYP-D4 in C-PCM water in PySCF, 2 runs (27 to 28 atoms): 136 to 203 s each on 16 vCPUs (AMD EPYC).", "relaxation of the likeliest forms by B3LYP-D4 in C-PCM water, in PySCF, 2 runs (24 to 25 atoms): 463 to 663 s each on 8 vCPUs (AMD EPYC, Intel Xeon).", "a search by a learned potential (OrbMol-v2, with a cheap continuum), with single points and forces by B3LYP-D4 in C-PCM water in PySCF, 2 runs (27 to 28 atoms): 207 to 283 s each on 16 vCPUs (AMD EPYC).", "a search by a learned potential (OrbMol-v2, with a cheap continuum), with single points by B3LYP-D4 in C-PCM water in PySCF, 2 runs (3 to 4 atoms): 18 to 19 s each on 8 vCPUs (AMD EPYC, Intel Xeon).", "relaxation of the likeliest forms by B3LYP-D4 in C-PCM water, in PySCF, 2 runs (3 to 4 atoms): 17 to 23 s each on 4 vCPUs (AMD EPYC).", "vibrations by B3LYP-D4 in C-PCM water, in PySCF, 2 runs (3 to 4 atoms): 5 to 7 s each on 4 vCPUs (AMD EPYC).", "def2-TZVPD single points in PySCF, in four functionals in SMD water, and in ωB97M-V also in C-PCM and a vacuum, 9 runs (3 to 25 atoms): 11 to 926 s each on 4 vCPUs (AMD EPYC, Intel Xeon).", "vibrations by B3LYP-D4 in C-PCM water, in PySCF, 2 runs (24 to 25 atoms): 701 to 751 s each on 16 vCPUs (AMD EPYC).", "a search of outer waters by a learned potential (OrbMol-v2, with a cheap continuum), 5 runs (40 to 61 atoms): 514 to 1,200 s each on 32 vCPUs (AMD EPYC).", "relaxation with outer waters by B3LYP-D4 in C-PCM water, in PySCF, 5 runs (40 to 61 atoms): 252 to 2,039 s each on 16 vCPUs (AMD EPYC).", "vibrations with outer waters by B3LYP-D4 in C-PCM water, in PySCF, 11 runs (40 to 61 atoms): 763 to 2,313 s each on 32 vCPUs (AMD EPYC, Intel Xeon).", "def2-TZVPD single points in PySCF, in three functionals in SMD water, 2 runs (60 to 61 atoms): 1,485 to 1,647 s each on 16 vCPUs (AMD EPYC, Intel Xeon).", "def2-TZVPD single points in PySCF, in three functionals in SMD water, 3 runs (40 atoms): 663 to 699 s each on 8 vCPUs (AMD EPYC)."]}